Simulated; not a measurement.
{"formula": "PrB3O6", "space_group": "C2/c", "property": "relaxed structure and formation energy", "method": {"name": "r²SCAN", "program": "our DFT code", "known_error": "On compounds of trivalent lanthanides with 4f in the core in our tests, it missed measured volumes by 1.5% and five formation enthalpies by 0.1 eV per atom on average. Its competing phases and elements may have used any of our builds. Put on one zero, their energies agreed within 0.13 meV per atom in nine of ten, but about one magnetic run in fifty ended in another state."}, "notes": ["A learned potential took the relaxation's first steps, and DFT finished it. No distortion of lower symmetry was looked for, except any that an order of spins or orbitals brings, so the crystal may be unstable against one.", "The hull is built from a list of measured and predicted phases of these elements, in the same method. Most of those were relaxed by a learned potential and then loosely by DFT, which in a few left the potential's cell as it was.", "A label such as B1 counts that element's sites, in the structure's order.", "The formation energy is relative to double hcp Pr, α-rhombohedral B and O₂ molecules.", "Pr is calculated as trivalent, with its 4f electrons held in the core, so their moment and levels are left out. Its PAW file is pslibrary's, regenerated with an added f projector that was set by agreement with VASP.", "Holding 4f in the core leaves false steps in formation energy from one lanthanide to the next. In our tests against measurement, and relative to La₂O₃, the sesquioxides in plain r²SCAN are bound too weakly by 0.4 eV for each Pr, 0.25 for Nd and 0.1 for Sm, and too strongly by up to 0.1 for Tb to Er and 0.2 for Tm. Gd's and Lu's, with 4f in the valence, are 0.15 and 0.2 too weak on that scale. The steps are smaller in alloys. The energy above the hull mostly cancels these steps. A frozen 4f shell overstates the lanthanides' contraction. In our r²SCAN tests against measured cells, insulators' volumes were typically 2% too large with Pr or Nd and 1 to 2% too small with Dy to Tm, against 0.5% too large with Y, La or Lu. Pr's filled 4f level can really lie above the anions' bands, and narrow the gap greatly. Pr₂O₃'s measured optical gap is 3.9 eV (quoted by Boust et al., arXiv:2110.00400), while in our test HSE06 gave 5.3 with Pr's 4f shell frozen.", "The gap in r²SCAN is usually too narrow, unless a real 4f level lies inside it."], "values": {"formation_energy_eV_per_atom": -2.95, "energy_above_hull_meV_per_atom": 0, "band_gap_eV": 6.18, "gap_is_direct": false, "least_direct_gap_eV": 6.23, "density_g_per_cm3": 4.33, "volume_Å3_per_atom": 10.32, "magnetic_order_without_4f_moments": "none", "dimensions_of_bonding": 3, "is_polar": false, "nearest_neighbours_Å": {"B–O": 1.33, "Pr–O": 2.4}, "neighbours": {"Pr": "10 O at 2.40 to 2.80 Å", "B1": "4 O (2 at 1.45 and 2 at 1.49 Å)", "B2": "3 O (1 at 1.33, 1 at 1.38 and 1 at 1.42 Å)", "O1": "2 B at 1.38 and 1.45 Å (133° apart) and 1 Pr at 2.58 Å", "O2": "2 B at 1.42 and 1.49 Å (123° apart) and 2 Pr at 2.59 and 2.80 Å", "O3": "1 B at 1.33 Å and 2 Pr at 2.40 and 2.54 Å"}, "shortest_distances_of_other_pairs_Å": {"Pr–B": 3.11}, "lowest_mixture_of_other_formulas": [{"formula": "PrB5O9", "space_group": "P2_1/c", "share_of_atoms": 0.5, "formation_energy_eV_per_atom": -2.836, "structure_is_by_analogy": true}, {"formula": "Pr2B4O9", "space_group": "P-1", "share_of_atoms": 0.5, "formation_energy_eV_per_atom": -3.062, "structure_is_by_analogy": true}], "energy_above_that_mixture_meV_per_atom": -1}, "measured": ["Measured at an unlisted temperature: a = 9.850 Å, b = 8.096 Å, c = 6.410 Å and β = 126.78° (Sieke et al., Zeitschrift für anorganische und allgemeine Chemie, 2002; COD 1510946). The relaxed volume is 0.8% larger. In the measured cell, the relaxed fractional coordinates put every atom within 0.02 Å of its measured place.", "Measured: volume 10.23 Å³/atom (diffraction)."], "structure": {"cell": {"a": 9.852, "b": 8.141, "c": 6.421, "beta": 126.71}, "sites": [["Pr", "4e", 0, 0.1981, 0.25], ["B", "4e", 0, 0.7787, 0.25], ["B", "8f", 0.2257, 0.4319, 0.0826], ["O", "8f", 0.1025, 0.3122, 0.9915], ["O", "8f", 0.1058, 0.1128, 0.7135], ["O", "8f", 0.2009, 0.414, 0.4998]], "relaxed_in": "r²SCAN", "before_relaxation": {"source": "a measured one from the Crystallography Open Database", "space_group": "C2/c", "cell": {"a": 9.85, "b": 8.096, "c": 6.41, "beta": 126.78}, "sites": [["Pr", "4e", 0, 0.1999, 0.25], ["B", "4e", 0, 0.779, 0.25], ["B", "8f", 0.2259, 0.433, 0.0828], ["O", "8f", 0.1017, 0.3135, 0.992], ["O", "8f", 0.1055, 0.1139, 0.7125], ["O", "8f", 0.2023, 0.4131, 0.4998]]}}, "notes_on_the_results": {"notes": ["Through its 10 O, Pr shares edges with 4 Pr and 5 B, and corners with 6 B. Through its 4 O, B1 shares edges with 3 Pr, and corners with 4 B (B–O–B 123 to 133°). Through its 3 O, B2 shares an edge with 1 Pr, and corners with 3 Pr and 2 B (B–O–B 123 to 133°).", "Another structure of this formula, one built by analogy with a form of CeB₃O₆, in space group P2_1/c, lies 4 meV per atom above the crystal, which counts as a tie, and its volume is about 13% smaller.", "The relaxed crystal is itself among the listed phases, one from the Materials Project, and the Materials Project or the COD lists a sample in its space group.", "No moments survive from a start with parallel spins.", "The band gap is indirect, from a point near k = (0, 0.74, 0) to a point near k = (0, 0.41, 0). At their nearest, the two edges' k-points lie 0.26 Å⁻¹ apart. The least direct gap lies at a point near k = (0, 0.5, 0). Here k is in the reciprocal axes of the conventional cell."]}, "run_times": {"relaxation_and_ground_state": ["The learned potential PET-OMat, first guess at the structure, which DFT may not use (20 atoms): 17 s on 4 vCPUs (Intel Xeon).", "Our DFT code, r²SCAN single point (20 atoms, 48 k-points, spin-polarised): 13 s on 4 vCPUs (AMD EPYC).", "Our DFT code, r²SCAN single point (20 atoms, 6×6×6 k-mesh): 11 s on 16 vCPUs (AMD EPYC).", "Our DFT code, r²SCAN relaxation (20 atoms, 48 k-points, 7 steps): 7 s on 16 vCPUs (AMD EPYC).", "Our DFT code, r²SCAN single point with band energies (20 atoms, 48 k-points, bands at 96 k-points): 8 s on 16 vCPUs (AMD EPYC).", "Our DFT code, r²SCAN single point with band energies, 2 runs (20 atoms, 48 k-points): 10 s (bands at 9 k-points) and 14 s (bands at 19 k-points) on 4 vCPUs (AMD EPYC).", "Together these used 11 vCPU-minutes."]}}